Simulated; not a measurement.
{"property": "binding energies and charge levels of a defect pair", "host": "wurtzite AlN", "formula": "AlN", "space_group": "P6_3mc", "defect": "B on a site of Al next to O on a site of N", "symbol": "B_Al–O_N", "method": "The defects' values and the gaps are calculated by DFT, and not measured. The main ones are the hybrid HSE06's, with PBE0's and r²SCAN's beside them where those were obtained. The program is the DFT code, a plane-wave PAW code, at 420 eV, with one mean-value k-point in each supercell. In every functional the cell is held at r²SCAN's lattice, and the host's sites and the distances between them are r²SCAN's. At each charge r²SCAN relaxed many starts in the small cell (sites, bonds made or broken, spins and random moves), and the best of those in the main cell. HSE06 then relaxed the best few at the charges that might be stable, with further starts where a carrier might settle on one atom. PBE0, whose gap is wider, relaxed HSE06's lowest states again. Charged cells have Kumagai and Oba's correction (Phys. Rev. B 89, 195205), by our own code, with the static permittivity. Band edges are the perfect crystal's in the same functional, a hybrid's from a coarse mesh plus r²SCAN's change to a fine one, and they aren't shifted to the measured gap. As a check of the size, r²SCAN's lowest structures were relaxed again in the large cell. There is no spin–orbit coupling, dispersion term or vibrational energy. Each run's spin is collinear and fixed. Open shells with no net spin were tried only on dangling bonds in a covalent crystal, or where some moments had turned over by themselves. Holes on separate anions were mostly tried only with parallel spins, so their net spin is undecided.", "known_error": "Against 60 measured levels of pairs, most of them in Si and none a deep one in an oxide, this method's HSE06 missed by 0.09 eV on average and by at most 0.42, so close levels or spins may be in the wrong order, and 14 of the 60 came out metastable or at or beyond a band's edge. Against 18 measured binding energies HSE06 missed by 0.21 eV on average and by at most 0.74, nearly always binding too strongly. Other functionals' values weren't checked against measurements. Levels in wide-gap oxides and nitrides are probably less sure, since they move with the share of exact exchange. The large cell moved about 95% of r²SCAN's levels and bindings by 0.09 eV or less, though it tends to move a layered host's further. Searching 61 defects again, with three times the random moves, found a lower state in HSE06 for 5 of them, by 0.2 to 0.5 eV, and at 7 of 183 stable charges.", "definitions": "The two parts are nearest neighbours of their kinds of site, and an interstitial lies beside its partner or on an atom beside it. A binding energy is the separate parts' energy less the pair's, so it's positive where they attract. At a fixed charge the parts share it in the cheapest way that their counted states allow, which may leave a hole (h⁺) or an electron (e⁻) to the crystal. At a given Fermi level each has its own stable charge, and electrons come and go at that level. A neutral defect is the lowest of its neutral state and its charged ones with their carriers given to the crystal, at the band's edge or self-trapped. Each charge has the lowest sites, shape and spin that were found for it, so a level may join states on unlike sites. Levels are thermodynamic. Stable charges, structures and unlabelled values are HSE06's. A level at or just beyond an edge is of a localised state, and may lie inside the real gap, above all where HSE06's is too narrow. Another functional's values are for the same charges, from its own valence band, and may lie outside its own gap. They're left out where no such state was obtained in it, or its lowest isn't counted. A state isn't counted if a carrier has over 30% of its weight spread on the far half of the atoms, so shallow, hydrogen-like levels are missing, and such a donor or acceptor shows as charged across the gap. Nor is one in which the host breaks down at an extreme charge, by joining its anions with more holes than the parts bring or by further atoms leaving their sites, though most that have a milder charge's shape do count, as do most pairs with v_O at +2. Such states weren't searched in full. A state's energy is its cell's less the perfect cell's, with its electrons exchanged at the valence band's top and no reservoir for its atoms. Its nearest atoms are in Å from its middle. An atom's moment is the spin in its share of the cell, which can be a neighbour's dangling bond's. A small v is a vacancy.", "notes_with_values_in_HSE06_unless_they_name_another_method": [], "band_gap_eV": {"HSE06": 5.6, "PBE0": 6.32, "r2SCAN": 4.88}, "binding_energies": {"at_fixed_charge": [{"reaction": "B_Al(0) + O_N(+1) → B_Al–O_N(+1)", "binding_eV": {"HSE06": 0.85, "PBE0": 0.85, "r2SCAN": 0.88, "r2SCAN_in_the_large_cell": 0.86}}, {"reaction": "B_Al(0) + O_N(0) → B_Al–O_N(0)", "binding_eV": {"HSE06": 1.41, "PBE0": 1.41, "r2SCAN": 1.46, "r2SCAN_in_the_large_cell": 1.43}}, {"reaction": "B_Al(0) + O_N(-1) → B_Al–O_N(-1)", "binding_eV": {"HSE06": 1.32, "PBE0": 1.31, "r2SCAN": 1.43, "r2SCAN_in_the_large_cell": 1.4}}], "by_fermi_level_in_HSE06": [{"fermi_level": "the valence band's top", "reaction": "B_Al(+1) + O_N(+1) + e⁻ → B_Al–O_N(+1)", "binding_eV": {"HSE06": 0.31}}, {"fermi_level": "mid-gap", "reaction": "B_Al(0) + O_N(+1) → B_Al–O_N(+1)", "binding_eV": {"HSE06": 0.85}}, {"fermi_level": "the conduction band's bottom", "reaction": "B_Al(0) + O_N(-1) → B_Al–O_N(-1)", "binding_eV": {"HSE06": 1.32}}], "between_neutral_defects_in_HSE06": {"binding_eV": {"HSE06": 1.41}, "with_their_carriers_in_the_crystal": []}, "further_apart_in_r2SCAN": {"charge": 1, "about": "Some pairings beyond nearest neighbours, on the nearest pair's kinds of site, each relaxed once at its spin, with no search. A negative energy means that it's bound more strongly.", "pairings": [{"sites_apart_Å": 3.08, "energy_above_the_nearest_pair_eV": {"r2SCAN": 0.76}}, {"sites_apart_Å": 3.64, "energy_above_the_nearest_pair_eV": {"r2SCAN": 0.82}}, {"sites_apart_Å": 3.64, "energy_above_the_nearest_pair_eV": {"r2SCAN": 0.84}}, {"sites_apart_Å": 4.37, "energy_above_the_nearest_pair_eV": {"r2SCAN": 0.86}}]}}, "stable_charges_in_HSE06": [1, 0, -1], "charge_transition_levels": [{"transition": "(+1/0)", "above_valence_band_eV": {"HSE06": 4.75, "PBE0": 5.13, "r2SCAN": 4.11, "r2SCAN_in_the_large_cell": 4.12}, "below_conduction_band_in_HSE06_eV": 0.85}, {"transition": "(0/-1)", "above_valence_band_eV": {"HSE06": 5.07, "PBE0": 5.45, "r2SCAN": 4.55, "r2SCAN_in_the_large_cell": 4.57}, "below_conduction_band_in_HSE06_eV": 0.53}], "parts_alone": {"B_Al": {"stable_charges_in_HSE06": [1, 0], "charge_transition_levels": [{"transition": "(+1/0)", "above_valence_band_eV": {"HSE06": 0.54, "PBE0": 0.92, "r2SCAN": 0.04, "r2SCAN_in_the_large_cell": 0.04}, "below_conduction_band_in_HSE06_eV": 5.06}]}, "O_N": {"stable_charges_in_HSE06": [1, -1], "charge_transition_levels": [{"transition": "(+1/-1)", "above_valence_band_eV": {"HSE06": 5.14, "PBE0": 5.52, "r2SCAN": 4.61, "r2SCAN_in_the_large_cell": 4.62}, "below_conduction_band_in_HSE06_eV": 0.46}], "levels_of_metastable_charges_between": [{"transition": "(+1/0)", "above_valence_band_eV": {"HSE06": 5.31, "PBE0": 5.69, "r2SCAN": 4.69, "r2SCAN_in_the_large_cell": 4.69}, "below_conduction_band_in_HSE06_eV": 0.29}, {"transition": "(0/-1)", "above_valence_band_eV": {"HSE06": 4.97, "PBE0": 5.35, "r2SCAN": 4.53, "r2SCAN_in_the_large_cell": 4.54}, "below_conduction_band_in_HSE06_eV": 0.62}]}}, "states": [{"method": "HSE06", "charge": 2, "stable_for_fermi_levels_eV": null, "net_spin_μB": 1, "structure": "One O lies on a 4-fold site of N, with 3 Al at 1.85 Å. One B lies 0.82 Å from a 4-fold site of Al, with 2 N at 1.37 Å. Those two atoms are 2.68 Å apart. Its largest moments, in μB, are 0.81 on N.", "energy_eV": {"HSE06": 199.032}, "of_which_Kumagai_Oba_correction_eV": 0.697}, {"method": "HSE06", "charge": 1, "stable_for_fermi_levels_eV": [0.0, 4.75], "net_spin_μB": 0, "structure": "One B lies 0.52 Å from a 4-fold site of Al, with 3 N at 1.53 Å. One O lies on a 4-fold site of N, with 3 Al at 1.83 to 1.85 Å. Those two atoms are 2.68 Å apart.", "energy_eV": {"HSE06": 197.688}, "of_which_Kumagai_Oba_correction_eV": 0.153, "nearest_atoms": ["B -1.10 -0.63 0.44", "O 1.10 0.63 -0.44", "N -0.76 -0.44 1.91", "N -0.75 -1.96 -0.23", "N -2.07 0.33 -0.23", "Al 2.47 -0.37 0.22", "Al 0.91 2.33 0.22", "Al 0.91 0.53 -2.27"], "next_state_found": {"method": "HSE06", "higher_by_eV": {"HSE06": 0.12}, "net_spin_μB": 0, "structure": "One O lies on a 4-fold site of N, with 3 Al at 1.84 Å. One B lies 0.49 Å from a 4-fold site of Al, with 3 N at 1.53 Å. Those two atoms are 2.65 Å apart."}}, {"method": "HSE06", "charge": 0, "stable_for_fermi_levels_eV": [4.75, 5.07], "net_spin_μB": 1, "structure": "One B lies 0.75 Å from a 4-fold site of Al, with 3 N at 1.59 to 1.60 Å and 1 Al at 2.46 Å. One O lies 0.32 Å from a 4-fold site of N, with 3 Al at 1.82 to 1.83 Å. Those two atoms are 2.96 Å apart. Its largest moments, in μB, are 0.48 on B.", "energy_eV": {"HSE06": 202.439}, "of_which_Kumagai_Oba_correction_eV": 0, "nearest_atoms": ["B -1.21 -0.70 0.47", "O 1.21 0.70 -0.47", "N -2.02 0.44 -0.30", "N -0.64 -1.97 -0.30", "N -0.68 -0.39 1.95", "Al 0.99 2.38 0.20", "Al 2.56 -0.33 0.20", "Al 0.98 0.57 -2.28", "Al -3.65 -0.42 0.27", "Al -2.19 -2.96 0.27"]}, {"method": "HSE06", "charge": -1, "stable_for_fermi_levels_eV": [5.07, 5.6], "net_spin_μB": 0, "structure": "One B lies 0.91 Å from a 4-fold site of Al, with 3 N at 1.66 to 1.68 Å and 2 Al at 2.20 to 2.21 Å. One O lies 0.34 Å from a 4-fold site of N, with 3 Al at 1.81 to 1.83 Å. Those two atoms are 3.14 Å apart.", "energy_eV": {"HSE06": 207.507}, "of_which_Kumagai_Oba_correction_eV": 0.244, "nearest_atoms": ["B -1.29 -0.74 0.49", "O 1.29 0.74 -0.49", "N -1.94 0.53 -0.35", "N -0.52 -1.95 -0.35", "N -0.61 -0.35 1.97", "Al 1.05 2.41 0.18", "Al 2.62 -0.30 0.19", "Al 1.04 0.60 -2.29", "Al -3.46 -0.45 0.30", "Al -2.13 -2.78 0.30"]}, {"method": "HSE06", "charge": -2, "stable_for_fermi_levels_eV": null, "net_spin_μB": 1, "structure": "One B lies 0.96 Å from a 4-fold site of Al, with 2 N at 1.61 to 1.62 Å and 2 Al at 2.23 Å. One O lies 0.66 Å from a 4-fold site of N, with 3 Al at 1.75 to 1.86 Å. Those two atoms are 2.69 Å apart. Its largest moments, in μB, are 0.53 on B.", "energy_eV": {"HSE06": 213.811}, "of_which_Kumagai_Oba_correction_eV": 0.904}, {"method": "HSE06", "charge": -3, "stable_for_fermi_levels_eV": null, "net_spin_μB": 0, "structure": "One B lies between the sites, with 1 N at 1.45 Å and 4 Al at 2.12 to 2.35 Å. One O lies 0.64 Å from a 4-fold site of N, with 3 Al at 1.71 to 1.84 Å. A 4-fold site of Al is empty, 1.39 Å from the B and 2.50 Å from the O. Those two atoms are 2.44 Å apart.", "energy_eV": {"HSE06": 219.592}, "of_which_Kumagai_Oba_correction_eV": 1.88}], "search": {"charges_tried": [-3, -2, -1, 0, 1, 2, 3], "r2SCAN_relaxations_in_the_small_cell": 375, "r2SCAN_relaxations_in_the_main_cell": 46, "HSE06_relaxations": 15}, "host_crystal": {"lattice": "relaxed in r²SCAN", "primitive_cell_Å": ["3.1066 0.0000 0.0000", "-1.5533 2.6904 0.0000", "0.0000 0.0000 4.9785"], "atoms_Å": ["Al 0.0000 1.7936 0.0010", "Al 1.5533 0.8968 2.4902", "N 0.0000 1.7936 1.9008", "N 1.5533 0.8968 4.3900"], "static_permittivity_in_r2SCAN_xx_yy_zz": [7.7, 7.7, 9.1], "supercells": {"small": {"atoms": 72, "nearest_image_Å": 9.6}, "main": {"atoms": 160, "nearest_image_Å": 12.4, "matrix": [[-4, 0, 0], [1, -2, 2], [2, 5, 0]], "k_point": [0.188, 0.145, 0.25]}, "large": {"atoms": 320, "nearest_image_Å": 15.9}}}, "run_times": ["search of many r²SCAN relaxations, four at a time, in the small cell, 10 runs (72 atoms): 353 to 666 s each on 16 vCPUs (AMD EPYC).", "r²SCAN relaxation, in the main cell, 52 runs: 26 to 154 s each on 8 vCPUs (AMD EPYC, Intel Xeon).", "HSE06 band edges, in the primitive cell (4 atoms): 8 s on 32 vCPUs (AMD EPYC).", "r²SCAN band edges, in the primitive cell, 2 runs (4 atoms): 6 to 10 s each on 32 vCPUs (AMD EPYC).", "HSE06 relaxation, in the main cell, 16 runs: 5 to 10 s each on one H100.", "r²SCAN relaxation, in the large cell: 29 s on 32 vCPUs (AMD EPYC).", "r²SCAN relaxation, in the large cell, 3 runs: 4 to 6 s each on one H100.", "PBE0 relaxation, in the main cell, 4 runs: 4 to 6 s each on one H100.", "PBE0 band edges, in the primitive cell (4 atoms): 9 s on 32 vCPUs (AMD EPYC)."]}